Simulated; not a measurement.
{"formula": "Ca3Nd2PuN6", "space_group": "C2/m", "property": "band gap", "method": {"name": "HSE06, without phonons or spin–orbit coupling", "program": "our DFT code", "known_error": "We have no test on such magnets, and in our tests on four magnetic dioxides of actinides HSE06 missed the measured gap by 0.3 eV on average."}, "notes": ["The least direct gap is taken within one spin.", "Spin–orbit coupling, which is left out, splits the 5f bands of plutonium, and may change this gap markedly.", "HSE06's band edges were sought on its k-mesh, at points where the ground state's bands lie at or near their edges, and where its own levels pointed to a narrower gap. So a place that symmetry doesn't fix is usually taken from those bands, and is only rough.", "Real 4f levels can lie within the gap, and absorb light below it.", "HSE06 with spin–orbit coupling isn't set up here for magnets.", "Coordinates of k are in the reciprocal axes of the conventional cell.", "The remaining notes are on the crystal's structure and ground state.", "Nd is calculated as trivalent, with its 4f electrons held in the core, so their moment and levels are left out. Its PAW file is pslibrary's, regenerated with an added f projector that was set by agreement with VASP.", "A partly filled 5f shell has several states in r²SCAN, and a calculation can end in one that is up to 0.1 eV per atom above the lowest, with another gap and another ranking of the magnetic orders.", "r²SCAN puts the filled 5f levels of plutonium too high and the empty ones too low, so the real gap may be much wider than r²SCAN's. Spin–orbit coupling, which is left out, splits the 5f bands of plutonium, and may change the band gap markedly.", "r²SCAN can choose the wrong magnetic order, or give one to a crystal that really has none."], "caution": "The crystal's structure or ground state is in some doubt; see the notes after the results.", "structure": {"cell": {"a": 6.135, "b": 10.666, "c": 6.077, "beta": 109.77}, "sites": [["Ca", "2a", 0, 0, 0], ["Ca", "4g", 0, 0.3344, 0], ["Nd", "4h", 0, 0.1699, 0.5], ["Pu", "2d", 0, 0.5, 0.5], ["N", "4i", 0.2874, 0, 0.71], ["N", "8j", 0.2297, 0.3472, 0.7314]], "relaxed_in": "r²SCAN", "starting_structure": "a calculated one from the Alexandria database"}, "values": {"band_gap_eV": 1.33, "gap_type": "indirect", "valence_top_at": "near k = (0.66, 0, −0.4)", "conduction_bottom_at": "zone-boundary point k = (0.5, 0.5, 0)", "least_direct_gap_eV": 1.57, "least_direct_gap_at": "zone-boundary point k = (0.5, 0.5, −0.5)", "band_gap_with_spin_orbit_eV": null}, "ground_state": {"method": "r²SCAN", "program": "our DFT code", "energy_above_hull_meV_per_atom": 27, "band_gap_eV": 0.42, "magnetic_order_without_4f_moments": "ferromagnetic", "kind_of_order_is_decided_in_this_method": false}, "notes_on_the_results": {"notes": ["Both edges belong to the majority spin.", "The remaining notes are on the crystal's structure and ground state.", "The ground state's moments on plutonium are the spins alone, without the orbital moments that spin–orbit coupling brings. The real moments on plutonium, and their order, may be quite different, or they may vanish.", "The magnetic order is undecided, since the lowest states are too close to rank with confidence.", "The gap depends on the order: in r²SCAN and on the same k-points, another state, with opposed spins and no net moment, has a gap that is 0.09 eV wider."]}, "run_times": {"this_property": ["Our DFT code, HSE06 single point with band energies (12 atoms, 36 k-points, bands at 8 k-points, spin-polarised): 2.5 min on 16 vCPUs (AMD EPYC).", "Our DFT code, PBEsol+U single point, 4 runs (12 atoms, 18 k-points, spin-polarised): 17 to 20 s each on 4 vCPUs (Intel Xeon), summing to 72 s.", "Our DFT code, PBEsol+U search for the lowest filling of the orbitals (12 atoms, 18 k-points, spin-polarised, light settings): 65 s on 4 vCPUs (Intel Xeon).", "Our DFT code, HSE06 single point (12 atoms, 36 k-points, spin-polarised): 2.1 min on 16 vCPUs (Intel Xeon).", "Together these used 82 vCPU-minutes."]}}